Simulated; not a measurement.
{"formula": "Ca3Au3Sn", "space_group": "C2/m", "property": "orbital make-up of the electronic states", "method": {"name": "r²SCAN, with Löwdin's projections of the states", "program": "our DFT code", "known_error": "In our tests on 61 crystals, our DFT code and VASP agreed within 0.05 eV on a centre and 1 point on a share nine times in ten, but another choice of orbitals often changes a share by 10 to 60% of itself, and typically moves a centre by 0.1 eV, or by 0.3 for an early metal's d and 0.7 for a metal's p."}, "notes": ["Our DFT code projects the states on free atoms' orbitals, made orthogonal by Löwdin's method, and our own script averages over energy, so counts and shares are approximate.", "A shell's centre is the mean energy of the middle 80% of its filled states, over all its element's atoms, and its marks are the means around their 10% and 90% points. Its count includes its share of the bonds, so a formally empty shell has one too.", "Energies are from the Fermi level, and states are counted down to −12 eV, or −17 for Sn 5s and Sn 5p. A shell may have gaps between its marks, so its centre is a mean and needn't be a level. Weight in a distant band can pull a mark far out, and the centre too.", "Densities of states are of both spins, and are converged to about 5%, except beside narrow peaks and in dips. Those at the Fermi level are averaged over about 0.1 eV, so beside a steep edge they take in its tail.", "The rest of the states lies in shells that aren't named, such as most elements' outer s, or in no orbital, as between the atoms. Most metals' empty p shells aren't projected on, so their neighbours' counts and shares take in part of that weight.", "The empty d shell of Ca is projected on for the shares, and not for the counts.", "The d shell of Ca is wide enough to take in part of the neighbours' states, so its weight at the Fermi level can be too high.", "These states are calculated without spin–orbit coupling, which would split Au 5d and Sn 5p."], "caution": "The crystal's structure or ground state is in some doubt; see the notes after the results.", "structure": {"cell": {"a": 11.366, "b": 4.392, "c": 15.009, "beta": 109.11}, "sites": [["Ca", "4i", 0.019, 0, 0.3836], ["Ca", "4i", 0.1105, 0, 0.9236], ["Ca", "4i", 0.2398, 0, 0.2243], ["Au", "4i", 0.3705, 0, 0.4573], ["Au", "4i", 0.3858, 0, 0.9245], ["Au", "4i", 0.486, 0, 0.7746], ["Sn", "4i", 0.2689, 0, 0.61]], "relaxed_in": "r²SCAN", "starting_structure": "a calculated one from the Alexandria database"}, "values": {"filled_shells": {"Au 5d": {"electrons_per_atom": 9.8, "centre_eV": -4.75, "lower_mark_eV": -5.6, "upper_mark_eV": -3.7}, "Sn 5s": {"electrons_per_atom": 1.7, "centre_eV": -7.32, "lower_mark_eV": -9.4, "upper_mark_eV": -2.2}, "Sn 5p": {"electrons_per_atom": 3.6, "centre_eV": -2.56, "lower_mark_eV": -5.7, "upper_mark_eV": -0.3}}, "states_at_the_fermi_level_per_eV_per_atom": 0.47, "mean_states_per_eV_per_atom_in_ranges_from_the_fermi_level": {"−1.5 to 0 eV": 0.41, "−0.3 to 0 eV": 0.48, "0 to 0.3 eV": 0.53, "0 to 1.5 eV": 0.54}, "shares_at_the_fermi_level_percent": {"Ca 3d": 35, "Sn 5p": 24, "Au 5d": 6, "Sn 5s": 1, "the rest": 33}, "states_at_the_fermi_level_per_eV_per_atom_of_its_element": {"Ca 3d": 0.39, "Au 5d": 0.067, "Sn 5s": 0.044, "Sn 5p": 0.79}}, "ground_state": {"method": "r²SCAN", "program": "our DFT code", "energy_above_hull_meV_per_atom": 76, "magnetic_order": "none"}, "notes_on_the_results": {"notes": ["Within 1.5 eV of the Fermi level the density of states, per eV and atom and averaged over about 0.1 eV, is highest (0.66) at +0.95 eV. Within 1.5 eV of the Fermi level it is lowest (0.29) at the lower end of that range.", "The remaining notes are on the crystal's structure and ground state.", "The crystal lies 76 meV per atom above another structure of this formula, one built by analogy with a form of Ca₃Au₃In, in space group Pnma."]}, "run_times": {"this_property": ["Our DFT code, r²SCAN single point with density of states, 2 runs (14 atoms, 9×9×9 k-mesh, 16×16×16 k-mesh for the density of states): 5.3 to 6.9 min each on 16 vCPUs (Intel Xeon).", "Of these, the runs added for the analysis of the shells (methods run: r²SCAN) used 1.8 vCPU-hours.", "Of these, the runs added for the analysis of the Fermi level (methods run: r²SCAN) used 84 vCPU-minutes.", "A calculation may also rest on runs that weren't added for it."]}}